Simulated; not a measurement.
{"formula": "FeSi2", "space_group": "Cmce", "property": "relaxed structure and ground state", "method": {"name": "PBE", "program": "dft", "in_general": "The crystal is relaxed with density functional theory in a plane-wave PAW code, using PBE, a GGA functional, with spin. DFT starts from a learned potential's guess (PET-MAD or PET-OMat) where that lies near the starting structure, and from the starting structure too where the guess goes far. A few collinear magnetic orders are tried wherever a moment survives, and the relaxation keeps the starting symmetry unless such an order lowers it. All this is at 0 K, for perfectly ordered crystals, without zero-point energy, spin–orbit coupling, a Hubbard U or long-range dispersion forces."}, "values": {"volume_Å3_per_atom": 12.49, "density_g_per_cm3": 4.96, "formation_energy_eV_per_atom": -0.444, "band_gap_eV": 0.7, "least_direct_gap_eV": 0.75, "magnetic_order": "none"}, "structure": {"cell": {"a": 9.873, "b": 7.77, "c": 7.817}, "sites": [["Fe", "8d", 0.2165, 0, 0], ["Fe", "8f", 0, 0.1924, 0.1875], ["Si", "16g", 0.1265, 0.0449, 0.7268], ["Si", "16g", 0.1282, 0.2262, 0.4501]], "relaxed_in": "PBE", "starting_structure": "a measured one from the Crystallography Open Database", "before_relaxation": {"space_group": "Cmce", "cell": {"a": 9.863, "b": 7.791, "c": 7.833}, "sites": [["Fe", "8d", 0.2146, 0, 0], ["Fe", "8f", 0, 0.1914, 0.1851], ["Si", "16g", 0.1273, 0.045, 0.7261], ["Si", "16g", 0.1282, 0.2254, 0.4488]]}}, "measured": ["Measured at an unlisted temperature: a = 9.863 Å, b = 7.791 Å and c = 7.833 Å (Dusausoy et al., Acta Crystallographica B 27, 1209, 1971; COD 2106045). The relaxed volume is 0.4% smaller. In the measured cell, the relaxed fractional coordinates put every atom within 0.02 Å of its measured place."], "notes_on_the_results": {"notes": ["Relaxed FeSi₂: space group Cmce, 24 atoms in the primitive cell, 12.49 Å³ per atom, 4.96 g/cm³", "Neighbours: Fe1 has 8 Si at 2.33 to 2.38 Å and 2 Fe at 2.99 Å. Fe2 has 8 Si (4 at 2.33, 2 at 2.41 and 2 at 2.43 Å) and 2 Fe at 2.99 Å. Si1 has 4 Fe at 2.33 to 2.41 Å and 5 Si at 2.46 to 2.58 Å. Si2 has 4 Fe (2 at 2.33, 1 at 2.36 and 1 at 2.43 Å) and 5 Si at 2.49 to 2.58 Å.", "Formation energy: −0.444 eV per atom, from ferromagnetic bcc Fe (space group Im-3m) and Si (space group Fd-3m).", "Magnetism: no moments survive from a start with parallel spins.", "Band gap (PBE): 0.70 eV, indirect, from the zone-boundary point k = (1, 0, 0) to a point near k = (0.05, 0, 0.29). The least direct gap is 0.75 eV, at the zone-boundary point k = (1, 0, 0). Here k is in the reciprocal axes of the conventional cell."]}, "run_times": {"this_calculation": ["PBE single point, 2 runs (24 atoms): 12 s (36 k-points, spin-polarised) and 13 s (128 k-points) on 4 vCPUs (AMD EPYC).", "PBE relaxation (24 atoms, 60 k-points, 6 steps): 9 s on 16 vCPUs (AMD EPYC).", "PBE single point with band energies (24 atoms, 72 k-points, bands at 102 k-points): 17 s on 16 vCPUs (AMD EPYC).", "PBE single point with band energies (24 atoms, 72 k-points, bands at 11 k-points): 10 s on 4 vCPUs (AMD EPYC).", "Together these used 9.3 vCPU-minutes."]}}